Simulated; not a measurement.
{"formula": "Fe2Ga", "space_group": "Pnma", "property": "orbital make-up of the electronic states", "method": {"name": "r²SCAN, with Löwdin's projections of the states", "program": "our DFT code", "known_error": "In our tests on 61 crystals, our DFT code and VASP agreed within 0.05 eV on a centre and 1 point on a share nine times in ten, but another choice of orbitals often changes a share by 10 to 60% of itself, and typically moves a centre by 0.1 eV, or by 0.3 for an early metal's d and 0.7 for a metal's p."}, "notes": ["Our DFT code projects the states on free atoms' orbitals, made orthogonal by Löwdin's method, and our own script averages over energy, so counts and shares are approximate.", "A shell's centre is the mean energy of the middle 80% of its filled states, over all its element's atoms, and its marks are the means around their 10% and 90% points. Its count includes its share of the bonds, so a formally empty shell has one too.", "Energies are from the Fermi level, and states are counted down to −12 eV, or −17 for Ga 4s and Ga 4p. A shell may have gaps between its marks, so its centre is a mean and needn't be a level. Weight in a distant band can pull a mark far out, and the centre too.", "Densities of states are of both spins, and are converged to about 5%, except beside narrow peaks and in dips. Those at the Fermi level are averaged over about 0.1 eV, so beside a steep edge they take in its tail.", "The rest of the states lies in shells that aren't named, such as most elements' outer s, or in no orbital, as between the atoms. Most metals' empty p shells aren't projected on, so their neighbours' counts and shares take in part of that weight.", "The remaining notes are on the crystal's structure and ground state.", "r²SCAN puts the magnetic metals Cr, Fe and Co too low in energy beside many of their compounds, so one that has been made can seem unstable, most of all where that element is among its competing phases.", "r²SCAN can give a metal moments that are too large, or that the real one lacks, and can choose the wrong order."], "structure": {"cell": {"a": 5.209, "b": 3.724, "c": 7.692}, "sites": [["Fe", "4c", 0.0981, 0.25, 0.2525], ["Fe", "4c", 0.142, 0.25, 0.9147], ["Ga", "4c", 0.1534, 0.25, 0.5884]], "relaxed_in": "r²SCAN", "starting_structure": "a calculated one from the Alexandria database"}, "values": {"filled_shells": {"Fe 3d": {"electrons_per_atom": 6.8, "centre_eV": -2.77, "lower_mark_eV": -4.7, "upper_mark_eV": -0.9}, "Ga 4s": {"electrons_per_atom": 1.2, "centre_eV": -7.59, "lower_mark_eV": -10.3, "upper_mark_eV": -2.9}, "Ga 4p": {"electrons_per_atom": 2.7, "centre_eV": -4.08, "lower_mark_eV": -8.0, "upper_mark_eV": -1.1}}, "states_at_the_fermi_level_per_eV_per_atom": 0.41, "mean_states_per_eV_per_atom_in_ranges_from_the_fermi_level": {"−1.5 to 0 eV": 0.71, "−0.3 to 0 eV": 0.46, "0 to 0.3 eV": 0.41, "0 to 1.5 eV": 0.74}, "shares_at_the_fermi_level_percent": {"Fe 3d": 71, "Ga 4p": 19, "Ga 4s": 3, "the rest": 8}, "states_at_the_fermi_level_per_eV_per_atom_of_its_element": {"Fe 3d": 0.43, "Ga 4s": 0.035, "Ga 4p": 0.23}}, "ground_state": {"method": "r²SCAN", "program": "our DFT code", "energy_above_hull_meV_per_atom": 26, "magnetic_order": "ferromagnetic"}, "notes_on_the_results": {"notes": ["Within 1.5 eV of the Fermi level the density of states, per eV and atom and averaged over about 0.1 eV, is highest (1.17) at +1.30 eV. Within 1.5 eV of the Fermi level it is lowest (0.39) at +0.10 eV."]}, "run_times": {"this_property": ["Our DFT code, r²SCAN single point with density of states (12 atoms, 350 k-points, 2,106-point k-mesh for the density of states, spin-polarised): 80 s on 16 vCPUs (AMD EPYC)."]}}